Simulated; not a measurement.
{"formula": "Na2Zn2Si2O7", "space_group": "Ama2", "property": "lattice thermal conductivity", "of": {"temperature_K": 600}, "method": {"name": "the phonons' Boltzmann equation with three-phonon, four-phonon and isotope scattering, and wave-like tunnelling between branches, on forces from r²SCAN", "program": "The DFT code, phono3py 4.13 and FourPhonon 1.3, with our own scripts for the force constants", "known_error": "In our test of r²SCAN near 300 K on 7 crystals with such strongly damped phonons, it was typically a factor of 1.4 from the measured value, and mostly too low."}, "notes": ["The crystal is taken as perfectly ordered, and any mixing of its elements on one kind of site, as in a solid solution, would usually lower the conductivity, and greatly if their masses differ widely.", "The conductivity is a mean over directions, for the perfect lattice as it is at 0 K, whether or not that survives to this temperature.", "The force constants were fitted to the forces in 70 randomly displaced supercells, with Born charges found by perturbation theory with r²SCAN.", "The strongest bonds set the cubic forces' share, which says little of a loosely held atom.", "The carriers' medians are weighted by the heat that each mode carries, and that of the free path needn't be the product of the other two. These medians follow whichever modes still carry the heat, so more scattering can raise them.", "Branches are counted from the lowest at each wavevector.", "The phonons' mesh has 210 wavevectors, and a listed mode's share of the heat is that of all its equivalent wavevectors together. The modes nearest Γ also stand for the longer waves that the mesh misses, so their shares, and those of the lowest frequencies, depend on the mesh. The four-phonon rates are sampled at random, so the lifetime and share of a mode that is scattered mostly that way can be far off.", "Tunnelling between branches is in the conductivity, and is left out of the shares of the heat and of the medians.", "An element's sites are numbered in the order in which the structure lists them.", "Wavevectors q are in the reciprocal axes of the conventional cell.", "The remaining notes are on the crystal's structure and ground state.", "The gap in r²SCAN is typically 20 to 30% too narrow, by our tests."], "caution": "Some of these results are doubtful; see the notes after them.", "values": {"conductivity_W_per_m_K": 1.5, "conductivity_by_axis_W_per_m_K": {"a": 1.6, "b": 1.3, "c": 1.6}, "isotopically_pure_conductivity_W_per_m_K": 1.5, "conductivity_in_100_nm_grains_W_per_m_K": 1.4, "conductivity_by_axis_within_one_100_nm_grain_W_per_m_K": {"a": 1.5, "b": 1.2, "c": 1.4}, "frequency_below_which_heat_is_carried_in_100_nm_grains_cm-1": {"50%": 62, "90%": 166}, "percent_of_heat_by_the_lowest_three_branches_in_100_nm_grains": 62, "lattice_thermal_diffusivity_mm2_per_s": 0.5, "isochoric_heat_capacity_MJ_per_m3_K": 3.02, "heat_carriers": {"median_free_path_nm": 11, "median_speed_km_per_s": 3.0, "median_lifetime_ps": 3.6, "percent_of_heat_capacity_that_carries_half_the_heat": 0.46}, "frequency_below_which_heat_is_carried_cm-1": {"50%": 57, "90%": 141}, "percent_of_heat_by_frequency_cm-1": {"0 to 50": 37, "50 to 100": 47, "100 to 150": 6, "150 to 200": 3, "200 to 250": 1, "250 to 300": 1, "over 300": 5}, "percent_of_heat_by_branch": {"1": 27, "2": 25, "3": 13, "4": 5, "5": 13, "6": 2, "7 to 78": 16}, "modes_that_carry_the_most_heat": [{"branch": 5, "at": "q = (1/3, 0, 0)", "equivalent_wavevectors": 2, "frequency_cm-1": 55, "speed_km_per_s": 6.2, "lifetime_ps": 6.2, "percent_of_heat": 6.2}, {"branch": 1, "at": "q = (0, 0, 1/7)", "equivalent_wavevectors": 2, "frequency_cm-1": 26, "speed_km_per_s": 3.1, "lifetime_ps": 17, "percent_of_heat": 4.7}, {"branch": 3, "at": "q = (0, 0, 1/7)", "equivalent_wavevectors": 2, "frequency_cm-1": 62, "speed_km_per_s": 6.1, "lifetime_ps": 3.6, "percent_of_heat": 3.7}, {"branch": 1, "at": "q = (1/3, 0, 0)", "equivalent_wavevectors": 2, "frequency_cm-1": 24, "speed_km_per_s": 3.0, "lifetime_ps": 15, "percent_of_heat": 3.4}, {"branch": 1, "at": "q = (1/3, 0, 1/7)", "equivalent_wavevectors": 4, "frequency_cm-1": 35, "speed_km_per_s": 3.1, "lifetime_ps": 7.8, "percent_of_heat": 3.2}, {"branch": 2, "at": "q = (1/3, 0, 1/7)", "equivalent_wavevectors": 4, "frequency_cm-1": 49, "speed_km_per_s": 3.3, "lifetime_ps": 6.4, "percent_of_heat": 3.2}, {"branch": 2, "at": "q = (1/3, 1/5, 1/7)", "equivalent_wavevectors": 8, "frequency_cm-1": 52, "speed_km_per_s": 3.0, "lifetime_ps": 4.3, "percent_of_heat": 2.9}, {"branch": 1, "at": "q = (0, 1/5, 0)", "equivalent_wavevectors": 2, "frequency_cm-1": 22, "speed_km_per_s": 2.8, "lifetime_ps": 18, "percent_of_heat": 2.8}], "heat_capacity_weighted_anharmonic_linewidth_percent_of_frequency": 6.5, "cubic_forces_at_classical_thermal_displacements_percent_of_harmonic": 22, "four_phonon_percent_of_heat_carrying_phonons_scattering": 25, "tunnelling_percent_of_conductivity": 37}, "structure": {"cell": {"a": 13.634, "b": 9.2, "c": 5.089}, "sites": [["Na", "4a", 0, 0, 0], ["Na", "4b", 0.25, 0.0361, 0.0139], ["Zn", "8c", 0.0801, 0.2141, 0.5474], ["Si", "8c", 0.1403, 0.3787, 0.0407], ["O", "4b", 0.25, 0.312, 0.1173], ["O", "8c", 0.0625, 0.2636, 0.1735], ["O", "8c", 0.1271, 0.3875, 0.7266], ["O", "8c", 0.1285, 0.036, 0.6785]], "relaxed_in": "r²SCAN", "starting_structure": "a calculated one from the Materials Project"}, "ground_state": {"method": "r²SCAN", "program": "dft", "energy_above_hull_meV_per_atom": 0, "magnetic_order": "none"}, "notes_on_the_results": {"notes": ["The conductivity would be 24% higher without four-phonon scattering, and unchanged in the relaxation-time approximation.", "Our own correction for the longest sound waves, which phono3py's mesh samples poorly, gives 13% of the conductivity.", "The grains' walls are taken to scatter every phonon. The conductivity in grains includes 0.56 W/(m K) of tunnelling, which was calculated again with the walls' scattering added to the modes' widths. The values by axis within one grain include tunnelling.", "Tunnelling isn't calculated again for the mean values without four-phonon scattering and with one isotope of each element, but is held at 0.56 W/(m K).", "By the fitted force constants, the lowest optical mode at Γ is 66 cm⁻¹, with 45% of its kinetic energy on Zn, 34% on O (14% on O2 and 11% on O4) and 12% on Si; and the lowest mode of the waves that double the cell, at q = (1/2, 0, 0), is 36 cm⁻¹, with 38% of its kinetic energy on Zn, 31% on O, 16% on Na and 15% on Si. Under 40 cm⁻¹ the fit can be off by tens of cm⁻¹, and can hide a weak instability. A mode can be low because its atoms are heavy, so these shares needn't show which atom is held most loosely.", "At 600 K its phonons are strongly damped. Heat then also shifts their frequencies, which is left out, and can change the value by a third or more.", "A separate calculation of its harmonic spectrum, by frozen waves, found no imaginary mode at its own wavevectors."]}, "run_times": {"this_property": ["Drawing of randomly displaced supercells: 2 s on 4 vCPUs (Intel Xeon).", "r²SCAN single point, 68 runs: from 8 s (78 atoms, 4 k-points) to 28 s (130 atoms, 2×2×2 k-mesh) on 16 vCPUs (AMD EPYC), summing to 14 min.", "r²SCAN single point, 6 runs (78 atoms, 3 k-points): 18 to 20 s each on 4 vCPUs (AMD EPYC), summing to 1.9 min.", "r²SCAN DFPT permittivity and Born charges with their ground state (26 atoms, 30 k-points, further k-points of its own for the field's response): 19 s on 16 vCPUs (AMD EPYC).", "phono3py and FourPhonon, phonon Boltzmann transport with three-phonon scattering and randomly sampled four-phonon processes, after a fit of force constants to given forces (26 atoms, 210 three-phonon q-points): 6.4 min on 16 vCPUs (Intel Xeon).", "Together these used 5.6 vCPU-hours."]}}